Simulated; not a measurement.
{"formula": "MgNiPt2", "space_group": "Cmmm", "property": "optical response and colour of a metal", "method": {"name": "r²SCAN", "program": "dft", "known_error": "In our tests on 21 metals, its reflectance near 633 nm missed the measured one by 4 percentage points in the median, but by 19 to 28 in copper, TiN and AuAl₂, and in an earlier test by 38 in VN."}, "notes": ["The spectrum is that of independent particles, without local fields or spin–orbit coupling. The free electrons' damping isn't calculated, but taken as 0.1 eV. The transitions between bands are smeared by 0.1 eV, and their lifetimes, which would smooth peaks and dips, are left out.", "A reflectance is a flat surface's at normal incidence, and the colour is that of its mirror reflection in daylight. They and ε are means over polarisations. The film is free-standing and has that mean ε, and the sunlight is AM1.5G. The sphere is far smaller than the wavelength, and a value for a range is a mean over photon energy.", "These are the figures of the magnetic order that is given, and can change much with that order. The plasma energy and colour can be far off if the moments are false.", "The lowest plasmon is taken as the first energy at which ε₁ rises through zero with an ε₂ under 2, or under 5 if that zero is sharp.", "The remaining notes are on the crystal's structure and ground state.", "r²SCAN can give a metal moments that are too large, or that the real one lacks, and can choose the wrong order."], "caution": "The crystal's structure or ground state is in some doubt; see the notes after the results.", "values": {"unscreened_plasma_energy_of_free_electrons_eV": 6.02, "least_unscreened_plasma_energy_over_polarisations_eV": 5.7, "polarisation_of_plasmon_and_onset": "along c", "lowest_plasmon_eV": null, "interband_onset_eV": null, "reflectance_percent": {"450 nm": 58, "550 nm": 59, "633 nm": 62, "650 nm": 63}, "permittivity_at_633_nm": {"ε1": -7.6, "ε2": 19}, "interband_ε2": {"0.5 eV": 65, "0.75 eV": 46, "1 eV": 37, "1.25 eV": 27, "1.5 eV": 23, "2 eV": 18, "3 eV": 12, "5 eV": 6.0}, "plasmonic_quality_−ε1/ε2_at_633_nm": 0.41, "colour_CIELAB": {"L*": 81, "a*": 1, "b*": 1, "C*": 2}, "sunlight_absorbed_by_an_opaque_piece_percent": 33, "daylight_through_a_10_nm_film_percent": 24, "width_of_hyperbolic_range_eV": 0.0, "absorption_of_a_small_sphere_in_water_um2_per_um3": {"400 to 700 nm": 17, "700 to 1350 nm": 4.5}, "mean_interband_ε2_from_800_to_2500_nm": 37}, "structure": {"cell": {"a": 5.598, "b": 7.122, "c": 2.831}, "sites": [["Mg", "2a", 0, 0, 0], ["Ni", "2b", 0.5, 0, 0], ["Pt", "4f", 0.25, 0.25, 0.5]], "relaxed_in": "r²SCAN", "starting_structure": "a calculated one from the Alexandria database"}, "ground_state": {"method": "r²SCAN", "program": "dft", "energy_above_hull_meV_per_atom": 41, "magnetic_order": "ferromagnetic", "kind_of_order_is_decided_in_this_method": false}, "notes_on_the_results": {"notes": ["The free electrons' plasma energy is 6.02 eV (5.7 along a, 5.8 along b and 6.5 along c). The plasmon is given for light polarised along c, where the crystal conducts best. That polarisation's ε₁ first rises through zero at 8.68 eV, but with an ε₂ of 2.8 that is too damped to count as a plasmon. With such a loss a zero counts only if its width is under a fifth of its energy, and this one's width is 7.61 eV. That polarisation has no plasmon up to 24 eV.", "For light polarised along c, the ε₂ of the transitions between bands is already over 1 at 0.3 eV, the lowest energy that is looked at, so no onset is given.", "At 633 nm, depending on the polarisation, it reflects 59% along a, 62% along b and 65% along c, a contrast of 6 points.", "The absorption of a small sphere of it in water has no strong, clear peak between 0.5 and 5 eV, but rises to 77 μm² per μm³ by 5 eV. The sphere's plasmon needs ε₁ near −3.5 and a small ε₂.", "From 5.91 eV to 6.26 eV, ε₁ is negative for one polarisation and positive for another, and that is the widest of several such stretches. But to count as hyperbolic it has to be larger in size than ε₂ in both, and no such range is 0.05 eV wide. Within that stretch it comes nearest at 6.12 eV, where ε is −1.3 + 4.8i along a, 0.12 + 5.6i along b and −1.1 + 4.6i along c.", "The remaining notes are on the crystal's structure and ground state.", "The magnetic order is undecided, since the lowest states are too close to rank with confidence."]}, "run_times": {"this_property": ["r²SCAN single point with independent-particle optics (4 atoms, 3,840 k-points, 1,920-point k-mesh for the optics, 68 bands, k·p interpolation between the k-points, spin-polarised): 87 s on 16 vCPUs (Intel Xeon)."]}}